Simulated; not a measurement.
{"formula": "NbSi", "space_group": "Cmcm", "property": "orbital make-up of the electronic states", "method": {"name": "r²SCAN, with Löwdin's projections of the states", "program": "our DFT code", "known_error": "In our tests on 61 crystals, our DFT code and VASP agreed within 0.05 eV on a centre and 1 point on a share nine times in ten, but another choice of orbitals often changes a share by 10 to 60% of itself, and typically moves a centre by 0.1 eV, or by 0.3 for an early metal's d and 0.7 for a metal's p."}, "notes": ["Our DFT code projects the states on free atoms' orbitals, made orthogonal by Löwdin's method, and our own script averages over energy, so counts and shares are approximate.", "A shell's centre is the mean energy of the middle 80% of its filled states, over all its element's atoms, and its marks are the means around their 10% and 90% points. Its count includes its share of the bonds, so a formally empty shell has one too.", "Energies are from the Fermi level, and states are counted down to −17 eV. A shell may have gaps between its marks, so its centre is a mean and needn't be a level. Weight in a distant band can pull a mark far out, and the centre too.", "Densities of states are of both spins, and are converged to about 5%, except beside narrow peaks and in dips. Those at the Fermi level are averaged over about 0.1 eV, so beside a steep edge they take in its tail.", "The rest of the states lies in shells that aren't named, such as most elements' outer s, or in no orbital, as between the atoms. Most metals' empty p shells aren't projected on, so their neighbours' counts and shares take in part of that weight."], "structure": {"cell": {"a": 3.511, "b": 9.408, "c": 3.716}, "sites": [["Nb", "4c", 0, 0.1418, 0.25], ["Si", "4c", 0, 0.4205, 0.25]], "relaxed_in": "r²SCAN", "starting_structure": "a calculated one from the Alexandria database"}, "values": {"filled_shells": {"Nb 4d": {"electrons_per_atom": 4.5, "centre_eV": -2.94, "lower_mark_eV": -6.9, "upper_mark_eV": -0.6}, "Si 3p": {"electrons_per_atom": 2.7, "centre_eV": -4.61, "lower_mark_eV": -8.5, "upper_mark_eV": -2.3}}, "states_at_the_fermi_level_per_eV_per_atom": 0.51, "mean_states_per_eV_per_atom_in_ranges_from_the_fermi_level": {"−1.5 to 0 eV": 0.4, "−0.3 to 0 eV": 0.51, "0 to 0.3 eV": 0.51, "0 to 1.5 eV": 0.64}, "shares_at_the_fermi_level_percent": {"Nb 4d": 82, "Si 3p": 11, "the rest": 7}, "states_at_the_fermi_level_per_eV_per_atom_of_its_element": {"Nb 4d": 0.84, "Si 3p": 0.11}}, "ground_state": {"method": "r²SCAN", "program": "our DFT code", "energy_above_hull_meV_per_atom": 41, "magnetic_order": "none"}, "notes_on_the_results": {"notes": ["Within 1.5 eV of the Fermi level the density of states, per eV and atom and averaged over about 0.1 eV, is highest (0.86) at +1.25 eV. Within 1.5 eV of the Fermi level it is lowest (0.22) at −1.20 eV."]}, "run_times": {"this_property": ["Our DFT code, r²SCAN single point with density of states (4 atoms, 1,210 k-points, 7,200-point k-mesh for the density of states): 9 s on 16 vCPUs (AMD EPYC)."]}}